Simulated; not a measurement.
{"formula": "FrPaBr6", "space_group": "R-3m", "property": "band gap under pressure", "method": {"name": "r²SCAN+rVV10, from cells of slightly less and more volume with the shape and atoms relaxed, at 0 K", "program": "dft", "known_error": "In our tests of r²SCAN on nine mostly stiff crystals without moments, the gap's dE/d ln V was on average 1.0 eV from the measured one and its dE/dP 7 meV per GPa, though a soft crystal's error per GPa can be many times that."}, "notes": ["The slopes leave out spin–orbit coupling, which can change them.", "The remaining notes are on the crystal's structure and ground state.", "Nearly all the compounds of Fr from which the hull is built are copies of like elements' compounds, so a missing competing phase is likelier than usual.", "Few compounds of Pa have been made, so a missing competing phase is likelier than usual.", "Where empty 5f levels set the gap, that in r²SCAN+rVV10 can be far narrower than a hybrid functional's, and we haven't tested it against measurement.", "With spin–orbit coupling a gap in r²SCAN+rVV10 is usually too narrow, so it needn't be nearer the real one than the gap without."], "caution": "Some of these results are doubtful; see the notes after them.", "values": {"gap_slope_with_pressure_meV_per_GPa": -34.3, "gap_slope_with_log_volume_eV": 0.41, "least_direct_gap_slope_with_log_volume_eV": 0.41, "hydrostatic_bulk_modulus_GPa": 11.9}, "structure": {"cell": {"a": 7.473, "c": 20.39}, "sites": [["Fr", "3a", 0, 0, 0], ["Pa", "3b", 0, 0, 0.5], ["Br", "18h", 0.1701, 0.8299, 0.4231]], "relaxed_in": "r²SCAN+rVV10", "starting_structure": "a guess, made by putting other elements into another crystal's structure, with its cell estimated from like compounds, by learned potentials and a fit to DFT's volumes"}, "ground_state": {"method": "r²SCAN+rVV10", "program": "dft", "energy_above_hull_meV_per_atom": 0, "band_gap_eV": 2.17, "band_gap_with_spin_orbit_eV": 1.96, "magnetic_order": "none"}, "notes_on_the_results": {"notes": ["With 2% less and more volume (steps of 0.02 in ln V), and the shape and atoms relaxed, the pressure changes by +0.26 and −0.22 GPa, which is a bulk modulus of 11.9 GPa. Each 1% of volume changes a by 0.32% and c by 0.36%.", "The r²SCAN+rVV10 gap changes by −8 meV when squeezed and by +9 meV when stretched, so dE/d ln V is 0.41 eV and dE/dP is −34.3 meV per GPa.", "The gap stays direct, so the least direct gap has nearly the same slope.", "In this method a strain lowers the structure's energy, so it is mechanically unstable, and these results are for it with its symmetry kept.", "A slope of under 1 eV in the volume is within the method's error, so even its sign is unsure."]}, "run_times": {"this_property": ["r²SCAN+rVV10 relaxation in a fixed cell, 5 runs (8 atoms, 5×5×5 k-mesh): from 12 s (1 step) to 59 s (5 steps) on 16 vCPUs, summing to 3.0 min.", "r²SCAN+rVV10 single point with band energies, 3 runs (8 atoms, 3×3×3 k-mesh, bands at 14 k-points): 55 to 70 s each on 4 vCPUs (Intel Xeon), summing to 3.0 min.", "Together these used 59 vCPU-minutes."]}}